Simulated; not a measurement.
{"material": "amorphous Sb₅₁Ge₁₇Se₂₆Te₆", "nominal_atomic_percent": {"Ge": 17.0, "Sb": 51.0, "Se": 26.0, "Te": 6.0}, "how_its_cells_were_made": "A learned potential (a NEP) cooled 6 melts of about 100 atoms (starting temperature 1200 K) at 0.7 K/ps, under 0.3 GPa, and another, PET-MAD, annealed them. VASP, in r²SCAN+rVV10 without spin, then relaxed each glass's atoms and volume at 0 K. The melts were cooled under a load, which was chosen to bring six trial glasses near their measured densities. So fast a quench leaves more disorder than a real glass has, and the composition may really crystallise or unmix.", "cell": "Number 1 of 6. One cell's values scatter about the glass's.", "atoms_in_the_cell": {"Ge": 17, "Sb": 50, "Se": 26, "Te": 6}, "structure": {"method": "A learned potential's quench, last relaxed in r²SCAN+rVV10 by our DFT code.", "cubic_cell_side_angstrom": 14.302, "positions_angstrom": {"Ge": [[7.82, 0.02, 6.92], [5.91, 3.8, 4.65], [9.4, 3.71, 6.32], [0.42, 13.2, 0.91], [3.79, 13.03, 0.19], [1.64, 0.8, 4.68], [3.18, 5.49, 6.88], [6.8, 6.42, 7.56], [3.56, 2.53, 4.8], [13.12, 13.4, 2.85], [14.03, 8.89, 13.38], [0.54, 7.85, 7.67], [5.27, 6.02, 5.66], [12.83, 1.21, 13.47], [1.31, 5.33, 5.33], [7.24, 12.12, 9.62], [9.71, 0.27, 9.97]], "Sb": [[9.84, 9.35, 8.89], [12.65, 13.44, 10.13], [6.38, 8.12, 2.1], [1.93, 7.48, 1.81], [3.66, 3.45, 12.32], [7.09, 4.36, 9.3], [9.63, 10.92, 0.97], [4.04, 13.9, 8.09], [11.18, 12.17, 5.98], [7.3, 4.68, 13.38], [12.63, 0.1, 7.28], [12.18, 7.4, 4.77], [11.23, 3.16, 0.17], [7.69, 10.61, 3.16], [7.75, 12.4, 13.55], [1.02, 2.73, 8.52], [1.45, 11.1, 6.4], [9.43, 6.94, 7.26], [1.29, 4.82, 12.98], [10.63, 13.47, 1.96], [2.65, 6.82, 9.09], [0.57, 5.15, 10.17], [7.57, 3.83, 2.55], [1.04, 10.15, 1.11], [11.84, 7.9, 10.42], [2.02, 14.24, 11.88], [7.26, 8.15, 10.7], [13.81, 9.68, 9.38], [6.8, 0.64, 2.3], [4.23, 2.2, 0.52], [3.04, 11.1, 3.99], [8.9, 14.02, 4.21], [6.42, 1.94, 12.87], [5.38, 14.01, 5.62], [8.6, 0.75, 0.05], [3.57, 10.57, 11.26], [1.29, 13.86, 7.0], [3.33, 6.78, 13.65], [10.12, 6.61, 1.28], [11.35, 3.66, 10.25], [0.75, 7.9, 4.94], [5.5, 11.15, 5.56], [13.71, 6.7, 0.62], [13.58, 3.55, 1.99], [5.65, 5.84, 11.31], [8.44, 6.75, 3.64], [3.93, 11.04, 8.09], [13.65, 3.78, 6.32], [13.37, 1.51, 4.08], [5.12, 4.98, 0.99]], "Se": [[5.73, 12.53, 1.67], [13.41, 11.63, 4.46], [7.26, 0.37, 9.47], [3.36, 10.52, 14.29], [4.43, 13.01, 11.86], [0.59, 1.42, 0.4], [1.03, 12.6, 10.15], [11.87, 5.04, 3.66], [10.35, 1.98, 7.81], [9.64, 2.21, 11.53], [1.11, 8.52, 11.49], [9.25, 9.16, 4.73], [9.41, 5.59, 9.72], [13.45, 1.5, 11.08], [11.9, 9.94, 7.24], [5.98, 9.91, 12.08], [7.04, 2.82, 6.5], [3.26, 1.71, 10.45], [4.8, 8.05, 4.58], [5.92, 8.46, 8.47], [2.49, 13.54, 3.05], [9.2, 12.25, 11.29], [2.44, 4.32, 3.49], [3.45, 3.11, 7.33], [11.95, 4.87, 12.61], [8.59, 11.97, 7.49]], "Te": [[8.31, 8.19, 14.07], [12.73, 6.17, 7.64], [12.02, 8.65, 2.05], [12.33, 12.98, 13.48], [9.84, 2.43, 3.94], [11.68, 9.74, 12.57]]}}, "density": {"method": "The volume that VASP's r²SCAN+rVV10 gave after the learned potential's quench.", "known_error": "It was about 4% under the measured density in 32 chalcogenide glasses and films.", "g_per_cm3": 5.76}, "thermal_conductivity": {"method": "Calculated by the harmonic theory of Allen and Feldman, in r²SCAN+rVV10 without spin, by our plane-wave PAW DFT code. That relaxed the cell's atoms again at its volume, to 0.003 eV/Å, and found its force constants by perturbation theory, at 300 eV and Γ. They were interpolated to 4×4×4 wavevectors. The long-ranged forces of the Born charges are left out in this cell, where the filled and empty levels at that k-point, which may be a defect's, lie within 0.5 eV, and the levels there are smeared by 0.05 eV. A mode's diffusivity sums its couplings to the others by the heat flux, and we gave that sum's delta function a Gaussian's standard deviation of 0.35 meV, which is four spacings of the lower half of the modes. The modes have Bose–Einstein statistics, and the structure is frozen at every temperature. Anharmonicity, the long free paths of sound waves, any electrons' heat and a film's interfaces are left out.", "known_error": "It usually reads low, and it failed its check on changes. For about 35 chalcogenide glasses and films at room temperature, it gave a median of about 0.75 of the measured value, and 0.6 to 1.15 for eight in ten. Most bulk selenides read about 0.7, as did Ge₂Sb₂Te₅, the best-measured film, while one laboratory's films and two Te-rich glasses mostly read high. It followed the changes among bulk Ge–Ga–Se glasses, but among like tellurides it did worse than assuming none. Other temperatures are unchecked, and many such glasses soften or crystallise below 600 K.", "cautions": ["Some of these results are doubtful; see the notes after them."], "at_300_k_w_per_m_k": 0.18, "along_x_y_and_z_at_300_k_w_per_m_k": [0.165, 0.185, 0.191], "by_temperature_w_per_m_k": {"100 K": 0.168, "150 K": 0.175, "200 K": 0.178, "250 K": 0.18, "300 K": 0.18, "400 K": 0.181, "500 K": 0.181, "600 K": 0.182}, "notes_on_the_results": {"cautions": ["In this cell, some interpolated modes away from Γ are imaginary, and are left out."]}}, "run_times": ["r²SCAN+rVV10 relaxation, perturbation theory and Allen–Feldman sums in our DFT code (99 atoms): 1,017 s on 16 vCPUs (AMD EPYC)."]}